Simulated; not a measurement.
{"formula": "CrRhSbO6", "space_group": "P4_2nm", "property": "magnetic ground state among collinear orders", "method": {"name": "r²SCAN+U (U = 1 eV on Cr)", "program": "dft", "known_error": "On oxides and halides with a U in our tests, it told rightly whether a magnet has a net moment or is an antiferromagnet in 158 of 184, missed measured ordered moments by 0.3 μB on average, and gave an order to 10 of 11 that really have none. Its competing phases and elements may have used any of our builds. Put on one zero, their energies agreed within 0.13 meV per atom in nine of ten, but about one magnetic run in fifty ended in another state."}, "notes": ["The moments are spins alone, and a site's is that within a sphere whose radius is about 0.4 of its atom's shortest bond. That holds only a third to three quarters of a 4d or 5d ion's spin.", "A label such as O1 counts that element's sites, in the structure's order.", "The values with spin–orbit coupling rest on a further run, with no atom moved and the spins started along c. All the others leave it out.", "The magnetic orders were compared without spin–orbit coupling, which is strong on Rh, and can change which is lowest."], "caution": "Some of these results are doubtful; see the notes after them.", "structure": {"cell": {"a": 4.557, "c": 9.227}, "sites": [["Cr", "2a", 0, 0, 0], ["Rh", "2a", 0, 0, 0.3339], ["Sb", "2a", 0, 0, 0.6668], ["O", "4c", 0.1927, 0.1927, 0.1641], ["O", "4c", 0.1962, 0.1962, 0.5011], ["O", "4c", 0.1945, 0.1945, 0.8354]], "relaxed_in": "r²SCAN+U (U = 1 eV on Cr)", "starting_structure": "a calculated one from the Alexandria database"}, "values": {"magnetic_order": "ferrimagnetic", "kind_of_order_is_decided_in_this_method": true, "net_moment_μB_per_formula_unit": 2.0, "magnetisation_T": 0.24, "site_moments_μB": {"Cr": 2.3, "Rh": -0.39, "O1": -0.04, "O2": -0.04, "O3": -0.08}, "with_spin_orbit": {"sizes_of_spin_moments_μB": {"Cr": 2.3, "Rh": 0.39}, "net_spin_moment_μB_per_formula_unit": 2.0}, "without_it_on_the_same_k_points": {"sizes_of_spin_moments_μB": {"Cr": 2.3, "Rh": 0.39}, "net_spin_moment_μB_per_formula_unit": 2.0}, "list_of_orders": [{"order": "parallel spins on Cr with Rh opposed", "energy_meV_per_magnetic_atom": 0}, {"order": "spins opposed in none of the Cr–Cr pairs at 4.56 Å and half at 5.63 Å", "energy_meV_per_magnetic_atom": 20}, {"order": "spins opposed in none of the Cr–Cr pairs at 4.56 Å and all at 5.63 Å", "energy_meV_per_magnetic_atom": 40}, {"order": "spins opposed in all of the Cr–Cr pairs at 4.56 Å and half at 5.63 Å", "energy_meV_per_magnetic_atom": 52}]}, "ground_state": {"method": "r²SCAN+U", "program": "dft", "energy_above_hull_meV_per_atom": 24}, "notes_on_the_results": {"notes": ["By their coarse meshes of k-points, the list's energies can be several meV off.", "This is the lowest state found from nine collinear starts. The list's distances and energies, per Cr, are from rougher runs with fewer k-points, on the structure relaxed from parallel spins. With the two compared states relaxed and with the full k-points, the best other state of short period whose large spins aren't parallel (spins opposed in none of the pairs at 4.56 Å and all at 5.63 Å) lies 39 meV per Cr higher. An order that turns over less often, as with two layers up and two down, or unevenly, as with one spin in four, lies closer to parallel spins, at +19.6 meV per Cr with the full k-points, but isn't counted as the best other state. The list leaves out further states, from +85 up.", "The electrons with a U may settle in several states, and this is the lowest that a search found in this cell.", "The crystal has moments on Rh, which has no U, and in our tests on such compounds so narrow a gap in r²SCAN+U was typically a seventh of HSE06's."]}}